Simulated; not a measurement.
{"formula": "Sr5Zn2Ga5", "space_group": "C2/m", "property": "electric field gradients and quadrupole couplings", "method": {"name": "r²SCAN", "program": "dft", "known_error": "In our tests on 74 crystals, none a known magnet or with a U, 83 quadrupole couplings lay typically 10% from the measured ones, but small ones can be far off, and in four salts with nearly degenerate d orbitals Fe's Mössbauer splittings were mostly 1.6 to 3 times too large."}, "notes": ["The gradients are for atoms at rest. Vzz is the tensor's principal value of largest size. A coupling is the size of eQVzz/h, for the isotope's tabulated quadrupole moment Q (Stone, IAEA, INDC(NDS)-0833, 2021). A site's number counts its element's sites in the structure's order.", "The gradients are those of the magnetic state, whose order, uneven filling of the orbitals or slight distortion can give a site a gradient or an asymmetry that the structure's symmetry forbids. Where it makes a site's atoms differ, the largest is given. An NQR line leaves out the hyperfine field of that order, which would split it."], "caution": "Some of these results are doubtful; see the notes after them.", "structure": {"cell": {"a": 16.18, "b": 4.338, "c": 12.065, "beta": 126.88}, "sites": [["Sr", "2a", 0, 0, 0], ["Sr", "4i", 0.3043, 0, 0.4129], ["Sr", "4i", 0.3701, 0, 0.1718], ["Zn", "4i", 0.395, 0, 0.7367], ["Ga", "2c", 0, 0, 0.5], ["Ga", "4i", 0.0626, 0, 0.3349], ["Ga", "4i", 0.3012, 0, 0.8486]], "relaxed_in": "r²SCAN", "starting_structure": "a calculated one from the Alexandria database"}, "values": {"sites": {"Sr1": {"Vzz_1e21_V_per_m2": 3.43, "asymmetry": 0.2, "isotope": "87Sr", "quadrupole_coupling_size_MHz": 25.3, "highest_NQR_line_MHz": 4.2}, "Sr2": {"Vzz_1e21_V_per_m2": 5.37, "asymmetry": 0.22, "isotope": "87Sr", "quadrupole_coupling_size_MHz": 39.6, "highest_NQR_line_MHz": 6.57}, "Sr3": {"Vzz_1e21_V_per_m2": -4.42, "asymmetry": 0.68, "isotope": "87Sr", "quadrupole_coupling_size_MHz": 32.6, "highest_NQR_line_MHz": 5.22}, "Zn": {"Vzz_1e21_V_per_m2": 7.21, "asymmetry": 0.6, "isotope": "67Zn", "quadrupole_coupling_size_MHz": 21.3, "highest_NQR_line_MHz": 6.01}, "Ga1": {"Vzz_1e21_V_per_m2": -7.51, "asymmetry": 0.12, "Vzz_axis": "towards a neighbouring Ga", "isotope": "69Ga", "quadrupole_coupling_size_MHz": 31.1, "highest_NQR_line_MHz": 15.6}, "Ga2": {"Vzz_1e21_V_per_m2": -4.41, "asymmetry": 0.81, "Vzz_axis": "along b", "isotope": "69Ga", "quadrupole_coupling_size_MHz": 18.2, "highest_NQR_line_MHz": 10.1}, "Ga3": {"Vzz_1e21_V_per_m2": -8.63, "asymmetry": 0.23, "Vzz_axis": "towards a neighbouring Zn", "isotope": "69Ga", "quadrupole_coupling_size_MHz": 35.7, "highest_NQR_line_MHz": 18.0}}}, "ground_state": {"method": "r²SCAN", "program": "dft", "energy_above_hull_meV_per_atom": 112, "magnetic_order": "ferromagnetic"}, "notes_on_the_results": {"notes": ["At Ga2, a coarser mesh of k-points changes the gradient by 7%.", "By Löwdin's projections, Ga1's p orbital along the axis of Vzz holds 0.73 electrons, and the two across it 0.67 each on average; Ga2's p orbital along the axis of Vzz holds 0.97 electrons, and the two across it 0.84 each on average; Ga3's p orbital along the axis of Vzz holds 0.99 electrons, and the two across it 0.75 each on average. These counts move charge from anions to cations, so they compare only between sites with like neighbours, and to about 0.03 electron. In our tests such counts followed large changes of a gradient, but not always those of about 10%.", "At Sr1, Sr2, Sr3 and Zn, a coarser mesh of k-points may change the gradient by up to a quarter, or by 0.04 × 10²¹ V/m² where it is small.", "Where the asymmetry is near 1, Vzz's sign and axis say little.", "The remaining notes are on the crystal's structure and ground state.", "DFT often gives a metal weak moments that the real one lacks, so this one's may not be real."]}, "run_times": {"this_property": ["r²SCAN single point with electric field gradients, 2 runs (12 atoms, spin-polarised): 1.8 min (300 k-points) and 2.4 min (540 k-points) on 16 vCPUs (Intel Xeon).", "r²SCAN single point (12 atoms, 300 k-points, spin-polarised): 1.7 min on 16 vCPUs (Intel Xeon).", "Together these used 94 vCPU-minutes."]}}